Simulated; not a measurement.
{"material": "amorphous Y₀.₆Al₀.₄O₁.₅ on GaN", "family": "amorphous insulators on GaN and silicon carbide", "design": {"channel": "GaN", "host": "Y", "guest": "Al", "share": 0.4, "nitrogen": 0}, "what": "one periodic stack of amorphous Y₀.₆Al₀.₄O₁.₅ and GaN(0001), with two interfaces", "formula": "Al18Ga120Y26H18N120O75", "method": "Quenched from the melt with the learned potential PET-MAD, and partly relaxed in r²SCAN with the channel's inner planes held. The barriers use this stack's line-up, HSE06 edges for the channel, and dielectric-dependent PBE0 edges for the vibrating glass. The channel is two mirrored halves, whose backs are capped with hydrogen and face each other across a gap.", "check_against_measurements": {"summary": "Barriers for holes were compared with 18 photoemission values from three groups, mostly of simple oxides on GaN. A change of insulator within one group's values was 0.63 eV off, against 1.03 eV for predicting no change, but among the metal oxides alone it was hardly better than predicting no change. Barriers for electrons failed the same check (1.6 eV off, no better than no change), and oxynitrides, the interface's own dipole and the other properties are unchecked.", "properties": {"barrier for holes": {"bar": "missed, with an error in a change of 0.63 eV, where 0.5 was allowed and predicting no change gives 1.03", "least_change_taken_as_resolved": "0.65 eV"}}, "failed": {"barrier for electrons": "an error in a change of 1.63 eV, against a bar of 0.50 and 1.60 for predicting no change"}}, "known_limit": "Against 12 measured cases on GaN and SiC, ten of this method's conduction edges were within about 0.8 eV, as often high as low. MgO's was about 3 eV too low, and that of an oxide of Al and Ti 1.5 eV too high. So a change in the barrier for electrons between insulators was no better than predicting none.", "caveats": ["By our own rule, a cell is partly crystallised if its cations' strongest Bragg peak is over half a perfect crystal's. Glassy ones have 0.15 to 0.4 of it, and some lie between.", "The hybrid's gaps of these glasses can miss those of real films by about 2 eV either way. Silica's is 9.9 eV against a measured 8.9 (Afanas'ev and Stesmans, 2000), and MgO's barriers on GaN are 2.3 eV for holes and 0.1 for electrons, against a measured 1.2 and 2.8 (Supardan and colleagues, 2019)."], "quench_ps": 13.8, "partly_crystallised": false, "strongest_bragg_peak_of_the_cations": 0.274, "barriers_ev": {"electrons": 1.985, "holes": 1.067}, "r2scan_gap_at_one_k_point_ev": 2.288, "largest_force_left_ev_angstrom": 0.043, "structure_from_learned_potential": {"lattice_angstrom": [[9.567, 5.524, 0.0], [-9.567, 5.524, 0.0], [0.0, 0.0, 45.475]], "sites_fractional": [["Ga", 0.994, 0.4962, 0.6129], ["Ga", 0.1638, 0.8324, 0.6151], ["Ga", 0.9958, 0.9994, 0.6151], ["Ga", 0.1663, 0.3355, 0.6188], ["Ga", 0.3245, 0.6628, 0.6162], ["Ga", 0.3323, 0.1661, 0.6165], ["Ga", 0.4972, 0.5032, 0.6168], ["Ga", 0.6643, 0.836, 0.6213], ["Ga", 0.4949, 0.9954, 0.617], ["Ga", 0.6633, 0.3329, 0.6175], ["Ga", 0.8339, 0.6685, 0.6154], ["Ga", 0.8318, 0.1691, 0.618], ["N", 0.1622, 0.6658, 0.601], ["N", 0.3316, 1.0, 0.6026], ["N", 0.1656, 0.1679, 0.6033], ["N", 0.3292, 0.499, 0.6028], ["N", 0.4965, 0.8292, 0.6042], ["N", 0.4974, 0.3345, 0.6034], ["N", 0.6657, 0.6721, 0.6038], ["N", 0.8278, 0.9995, 0.604], ["N", 0.6625, 0.1649, 0.6036], ["N", 0.8265, 0.4976, 0.6017], ["N", 0.9993, 0.8358, 0.6016], ["N", 0.0001, 0.3304, 0.6025], ["Ga", 0.1666, 0.6668, 0.5589], ["Ga", 0.3335, 0.0002, 0.5597], ["Ga", 0.1669, 0.1674, 0.5601], ["Ga", 0.3324, 0.4994, 0.56], ["Ga", 0.5002, 0.8326, 0.5606], ["Ga", 0.5, 0.3338, 0.5601], ["Ga", 0.6663, 0.6683, 0.5605], ["Ga", 0.8314, 0.9993, 0.5605], ["Ga", 0.6666, 0.1667, 0.5604], ["Ga", 0.8317, 0.4994, 0.5592], ["Ga", 1.0, 0.8336, 0.5591], ["Ga", 0.0006, 0.3319, 0.5598], ["N", 0.0, 0.5, 0.5458], ["N", 0.1667, 0.8333, 0.5458], ["N", 0.0, 0.0, 0.5458], ["N", 0.1667, 0.3333, 0.5458], ["N", 0.3333, 0.6667, 0.5458], ["N", 0.3333, 0.1667, 0.5458], ["N", 0.5, 0.5, 0.5458], ["N", 0.6667, 0.8333, 0.5458], ["N", 0.5, 0.0, 0.5458], ["N", 0.6667, 0.3333, 0.5458], ["N", 0.8333, 0.6667, 0.5458], ["N", 0.8333, 0.1667, 0.5458], ["Ga", 0.0, 0.5, 0.5028], ["Ga", 0.1667, 0.8333, 0.5028], ["Ga", 0.0, 0.0, 0.5028], ["Ga", 0.1667, 0.3333, 0.5028], ["Ga", 0.3333, 0.6667, 0.5028], ["Ga", 0.3333, 0.1667, 0.5028], ["Ga", 0.5, 0.5, 0.5028], ["Ga", 0.6667, 0.8333, 0.5028], ["Ga", 0.5, 0.0, 0.5028], ["Ga", 0.6667, 0.3333, 0.5028], ["Ga", 0.8333, 0.6667, 0.5028], ["Ga", 0.8333, 0.1667, 0.5028], ["N", 0.1667, 0.6667, 0.4887], ["N", 0.3333, 1.0, 0.4887], ["N", 0.1667, 0.1667, 0.4887], ["N", 0.3333, 0.5, 0.4887], ["N", 0.5, 0.8333, 0.4887], ["N", 0.5, 0.3333, 0.4887], ["N", 0.6667, 0.6667, 0.4887], ["N", 0.8333, 1.0, 0.4887], ["N", 0.6667, 0.1667, 0.4887], ["N", 0.8333, 0.5, 0.4887], ["N", 0.0, 0.8333, 0.4887], ["N", 1.0, 0.3333, 0.4887], ["Ga", 0.1667, 0.6667, 0.4457], ["Ga", 0.3333, 1.0, 0.4457], ["Ga", 0.1667, 0.1667, 0.4457], ["Ga", 0.3333, 0.5, 0.4457], ["Ga", 0.5, 0.8333, 0.4457], ["Ga", 0.5, 0.3333, 0.4457], ["Ga", 0.6667, 0.6667, 0.4457], ["Ga", 0.8333, 1.0, 0.4457], ["Ga", 0.6667, 0.1667, 0.4457], ["Ga", 0.8333, 0.5, 0.4457], ["Ga", 0.0, 0.8333, 0.4457], ["Ga", 1.0, 0.3333, 0.4457], ["N", 0.0, 0.5, 0.4316], ["N", 0.1667, 0.8333, 0.4316], ["N", 0.0, 0.0, 0.4316], ["N", 0.1667, 0.3333, 0.4316], ["N", 0.3333, 0.6667, 0.4316], ["N", 0.3333, 0.1667, 0.4316], ["N", 0.5, 0.5, 0.4316], ["N", 0.6667, 0.8333, 0.4316], ["N", 0.5, 0.0, 0.4316], ["N", 0.6667, 0.3333, 0.4316], ["N", 0.8333, 0.6667, 0.4316], ["N", 0.8333, 0.1667, 0.4316], ["Ga", 0.0, 0.5, 0.3885], ["Ga", 0.1667, 0.8333, 0.3885], ["Ga", 0.0, 0.0, 0.3885], ["Ga", 0.1667, 0.3333, 0.3885], ["Ga", 0.3333, 0.6667, 0.3885], ["Ga", 0.3333, 0.1667, 0.3885], ["Ga", 0.5, 0.5, 0.3885], ["Ga", 0.6667, 0.8333, 0.3885], ["Ga", 0.5, 0.0, 0.3885], ["Ga", 0.6667, 0.3333, 0.3885], ["Ga", 0.8333, 0.6667, 0.3885], ["Ga", 0.8333, 0.1667, 0.3885], ["N", 0.1667, 0.6667, 0.3745], ["N", 0.3333, 1.0, 0.3745], ["N", 0.1667, 0.1667, 0.3745], ["N", 0.3333, 0.5, 0.3745], ["N", 0.5, 0.8333, 0.3745], ["N", 0.5, 0.3333, 0.3745], ["N", 0.6667, 0.6667, 0.3745], ["N", 0.8333, 1.0, 0.3745], ["N", 0.6667, 0.1667, 0.3745], ["N", 0.8333, 0.5, 0.3745], ["N", 0.0, 0.8333, 0.3745], ["N", 1.0, 0.3333, 0.3745], ["H", 0.3333, 1.0, 0.352], ["H", 0.1667, 0.1667, 0.352], ["H", 0.3333, 0.5, 0.352], ["H", 0.5, 0.8333, 0.352], ["H", 0.6667, 0.6667, 0.352], ["H", 0.6667, 0.1667, 0.352], ["H", 0.8333, 0.5, 0.352], ["H", 0.0, 0.8333, 0.352], ["H", 1.0, 0.3333, 0.352], ["Ga", 0.9992, 0.5006, 0.0008], ["Ga", 0.1641, 0.8289, 0.9979], ["Ga", 0.0041, 0.0013, 0.002], ["Ga", 0.1629, 0.3326, 0.9946], ["Ga", 0.3379, 0.664, 0.9979], ["Ga", 0.3347, 0.1668, 0.999], ["Ga", 0.4956, 0.495, 0.0051], ["Ga", 0.6697, 0.8306, 0.9986], ["Ga", 0.4955, 0.9929, 0.0012], ["Ga", 0.6644, 0.3291, 0.0035], ["Ga", 0.8324, 0.6656, 0.0007], ["Ga", 0.8326, 0.1648, 0.003], ["N", 0.1704, 0.6666, 0.0127], ["N", 0.3284, 0.9959, 0.0128], ["N", 0.17, 0.1724, 0.0126], ["N", 0.3246, 0.4947, 0.0137], ["N", 0.5031, 0.8302, 0.0136], ["N", 0.4977, 0.3269, 0.0163], ["N", 0.667, 0.665, 0.0149], ["N", 0.8338, 0.9975, 0.0143], ["N", 0.6621, 0.1607, 0.0157], ["N", 0.8315, 0.4987, 0.0145], ["N", 0.0014, 0.8307, 0.0145], ["N", 0.0019, 0.3345, 0.0134], ["Ga", 0.1682, 0.6675, 0.0563], ["Ga", 0.3321, 0.9994, 0.0565], ["Ga", 0.1681, 0.1692, 0.0563], ["Ga", 0.33, 0.499, 0.0567], ["Ga", 0.5007, 0.8325, 0.0567], ["Ga", 0.4992, 0.3316, 0.0583], ["Ga", 0.6676, 0.6675, 0.0576], ["Ga", 0.8329, 0.9987, 0.0573], ["Ga", 0.6657, 0.1654, 0.058], ["Ga", 0.8335, 0.5003, 0.0576], ["Ga", 0.0009, 0.8328, 0.0572], ["Ga", 0.0018, 0.334, 0.0567], ["N", 0.0, 0.5, 0.0712], ["N", 0.1667, 0.8333, 0.0712], ["N", 0.0, 0.0, 0.0712], ["N", 0.1667, 0.3333, 0.0712], ["N", 0.3333, 0.6667, 0.0712], ["N", 0.3333, 0.1667, 0.0712], ["N", 0.5, 0.5, 0.0712], ["N", 0.6667, 0.8333, 0.0712], ["N", 0.5, 0.0, 0.0712], ["N", 0.6667, 0.3333, 0.0712], ["N", 0.8333, 0.6667, 0.0712], ["N", 0.8333, 0.1667, 0.0712], ["Ga", 0.0, 0.5, 0.1142], ["Ga", 0.1667, 0.8333, 0.1142], ["Ga", 0.0, 0.0, 0.1142], ["Ga", 0.1667, 0.3333, 0.1142], ["Ga", 0.3333, 0.6667, 0.1142], ["Ga", 0.3333, 0.1667, 0.1142], ["Ga", 0.5, 0.5, 0.1142], ["Ga", 0.6667, 0.8333, 0.1142], ["Ga", 0.5, 0.0, 0.1142], ["Ga", 0.6667, 0.3333, 0.1142], ["Ga", 0.8333, 0.6667, 0.1142], ["Ga", 0.8333, 0.1667, 0.1142], ["N", 0.1667, 0.6667, 0.1283], ["N", 0.3333, 1.0, 0.1283], ["N", 0.1667, 0.1667, 0.1283], ["N", 0.3333, 0.5, 0.1283], ["N", 0.5, 0.8333, 0.1283], ["N", 0.5, 0.3333, 0.1283], ["N", 0.6667, 0.6667, 0.1283], ["N", 0.8333, 1.0, 0.1283], ["N", 0.6667, 0.1667, 0.1283], ["N", 0.8333, 0.5, 0.1283], ["N", 0.0, 0.8333, 0.1283], ["N", 1.0, 0.3333, 0.1283], ["Ga", 0.1667, 0.6667, 0.1713], ["Ga", 0.3333, 1.0, 0.1713], ["Ga", 0.1667, 0.1667, 0.1713], ["Ga", 0.3333, 0.5, 0.1713], ["Ga", 0.5, 0.8333, 0.1713], ["Ga", 0.5, 0.3333, 0.1713], ["Ga", 0.6667, 0.6667, 0.1713], ["Ga", 0.8333, 1.0, 0.1713], ["Ga", 0.6667, 0.1667, 0.1713], ["Ga", 0.8333, 0.5, 0.1713], ["Ga", 0.0, 0.8333, 0.1713], ["Ga", 1.0, 0.3333, 0.1713], ["N", 0.0, 0.5, 0.1854], ["N", 0.1667, 0.8333, 0.1854], ["N", 0.0, 0.0, 0.1854], ["N", 0.1667, 0.3333, 0.1854], ["N", 0.3333, 0.6667, 0.1854], ["N", 0.3333, 0.1667, 0.1854], ["N", 0.5, 0.5, 0.1854], ["N", 0.6667, 0.8333, 0.1854], ["N", 0.5, 0.0, 0.1854], ["N", 0.6667, 0.3333, 0.1854], ["N", 0.8333, 0.6667, 0.1854], ["N", 0.8333, 0.1667, 0.1854], ["Ga", 0.0, 0.5, 0.2284], ["Ga", 0.1667, 0.8333, 0.2284], ["Ga", 0.0, 0.0, 0.2284], ["Ga", 0.1667, 0.3333, 0.2284], ["Ga", 0.3333, 0.6667, 0.2284], ["Ga", 0.3333, 0.1667, 0.2284], ["Ga", 0.5, 0.5, 0.2284], ["Ga", 0.6667, 0.8333, 0.2284], ["Ga", 0.5, 0.0, 0.2284], ["Ga", 0.6667, 0.3333, 0.2284], ["Ga", 0.8333, 0.6667, 0.2284], ["Ga", 0.8333, 0.1667, 0.2284], ["N", 0.1667, 0.6667, 0.2425], ["N", 0.3333, 1.0, 0.2425], ["N", 0.1667, 0.1667, 0.2425], ["N", 0.3333, 0.5, 0.2425], ["N", 0.5, 0.8333, 0.2425], ["N", 0.5, 0.3333, 0.2425], ["N", 0.6667, 0.6667, 0.2425], ["N", 0.8333, 1.0, 0.2425], ["N", 0.6667, 0.1667, 0.2425], ["N", 0.8333, 0.5, 0.2425], ["N", 0.0, 0.8333, 0.2425], ["N", 1.0, 0.3333, 0.2425], ["H", 0.3333, 1.0, 0.265], ["H", 0.1667, 0.1667, 0.265], ["H", 0.3333, 0.5, 0.265], ["H", 0.5, 0.8333, 0.265], ["H", 0.6667, 0.6667, 0.265], ["H", 0.6667, 0.1667, 0.265], ["H", 0.8333, 0.5, 0.265], ["H", 0.0, 0.8333, 0.265], ["H", 1.0, 0.3333, 0.265], ["O", 0.8402, 0.1899, 0.658], ["Y", 0.8315, 0.5419, 0.8568], ["O", 0.1417, 0.353, 0.7744], ["Al", 0.1313, 0.6465, 0.6681], ["O", 0.083, 0.3951, 0.8344], ["O", 0.053, 0.3294, 0.8941], ["Y", 0.857, 0.36, 0.6868], ["Al", 0.8642, 0.8502, 0.9455], ["O", 0.8861, 0.8038, 0.7715], ["Y", 0.3598, 0.5434, 0.6883], ["Y", 0.0092, 0.831, 0.6854], ["O", 0.0114, 0.9908, 0.9621], ["Al", 0.1882, 0.3246, 0.9163], ["Al", 0.0534, 0.3715, 0.742], ["O", 0.0814, 0.64, 0.8479], ["O", 0.1809, 0.8944, 0.7186], ["O", 0.386, 0.3038, 0.7834], ["Al", 0.9895, 0.6615, 0.9427], ["Y", 0.1745, 0.0155, 0.9287], ["Y", 0.5342, 0.3724, 0.7445], ["O", 0.3196, 0.1535, 0.6584], ["O", 0.622, 0.4983, 0.853], ["O", 0.6584, 0.8981, 0.7861], ["Al", 0.9535, 0.2846, 0.8597], ["O", 0.4895, 0.1913, 0.8858], ["Y", 0.1503, 0.2298, 0.8142], ["O", 0.723, 0.8966, 0.8467], ["O", 0.3347, 0.3989, 0.8402], ["O", 0.3888, 0.1654, 0.7254], ["Y", 0.3518, 0.0249, 0.8541], ["O", 0.6568, 0.3328, 0.6588], ["Y", 0.5271, 0.4844, 0.8108], ["O", 0.9829, 0.5166, 0.9603], ["Al", 0.1188, 0.7083, 0.8839], ["O", 0.547, 0.0022, 0.8668], ["O", 0.8247, 0.7138, 0.7143], ["O", 0.1096, 0.0977, 0.7052], ["O", 0.6394, 0.0606, 0.7047], ["O", 0.1875, 0.3238, 0.66], ["O", 0.15, 0.8045, 0.6552], ["O", 0.5199, 0.1973, 0.8236], ["O", 0.3007, 0.9125, 0.8124], ["O", 0.4834, 0.4666, 0.9662], ["O", 0.6375, 0.3013, 0.9624], ["Y", 0.4369, 0.8067, 0.8], ["Y", 0.2612, 0.539, 0.8636], ["Al", 0.7898, 0.019, 0.8156], ["O", 0.2279, 0.5009, 0.7291], ["Y", 0.9357, 0.3431, 0.9315], ["O", 0.5009, 0.9969, 0.9598], ["Y", 0.9407, 0.9437, 0.8643], ["O", 0.6789, 0.5446, 0.7714], ["Al", 0.6401, 0.1763, 0.8806], ["O", 0.4415, 0.9382, 0.7607], ["O", 0.7127, 0.1884, 0.9153], ["O", 0.949, 0.2588, 0.7146], ["O", 0.8115, 0.181, 0.9638], ["O", 0.2214, 0.648, 0.9001], ["O", 0.4294, 0.7271, 0.8444], ["O", 0.4734, 0.9776, 0.6578], ["Al", 0.6873, 0.2681, 0.8059], ["Y", 0.3914, 0.098, 0.7829], ["O", 0.9608, 0.6192, 0.9049], ["O", 0.6155, 0.234, 0.7688], ["Y", 0.0594, 0.8475, 0.8057], ["O", 0.7115, 0.4091, 0.7141], ["O", 0.0675, 0.7045, 0.7745], ["O", 0.9445, 0.0529, 0.7962], ["O", 0.1417, 0.0397, 0.7652], ["Al", 0.2985, 0.5136, 0.7656], ["O", 0.5348, 0.7909, 0.9027], ["Y", 0.6754, 0.5472, 0.6828], ["O", 0.6994, 0.813, 0.9584], ["Y", 0.5208, 0.6221, 0.9317], ["O", 0.1603, 0.0473, 0.8371], ["O", 0.8161, 0.4434, 0.8132], ["O", 0.6663, 0.8715, 0.6631], ["Y", 0.6725, 0.0679, 0.7549], ["O", 0.154, 0.812, 0.9553], ["O", 0.4279, 0.7662, 0.7061], ["Al", 0.5689, 0.8536, 0.8662], ["O", 0.8281, 0.9753, 0.737], ["O", 0.9496, 0.4333, 0.7568], ["O", 0.806, 0.3056, 0.8655], ["O", 0.847, 0.682, 0.6552], ["O", 0.9913, 0.4967, 0.653], ["Y", 0.3728, 0.8191, 0.9264], ["O", 0.3518, 0.1802, 0.9576], ["Al", 0.5106, 0.3418, 0.948], ["Y", 0.2469, 0.7509, 0.7366], ["O", 0.4986, 0.5223, 0.6568], ["O", 0.2224, 0.8907, 0.8934], ["O", 0.0589, 0.6224, 0.7041], ["O", 0.3402, 0.4722, 0.9031], ["O", 0.377, 0.6762, 0.9582], ["Y", 0.8661, 0.0598, 0.6904], ["O", 0.2804, 0.6391, 0.6563], ["O", 0.7525, 0.1519, 0.8049], ["O", 0.0091, 0.0136, 0.6564], ["O", 0.4691, 0.6068, 0.7794], ["O", 0.9367, 0.8878, 0.9104], ["Y", 0.8805, 0.5961, 0.7479], ["O", 0.5712, 0.4494, 0.9171], ["O", 0.2136, 0.1914, 0.9027], ["O", 0.1276, 0.3292, 0.9527], ["O", 0.2558, 0.6369, 0.7795], ["O", 0.94, 0.1311, 0.8472], ["O", 0.9144, 0.7613, 0.8424], ["Al", 0.5424, 0.902, 0.6825], ["Y", 0.0393, 0.516, 0.8009], ["Al", 0.1714, 0.163, 0.6693], ["O", 0.5226, 0.539, 0.7184], ["Al", 0.649, 0.1519, 0.9504], ["O", 0.8607, 0.6922, 0.9591], ["Y", 0.6735, 0.7302, 0.7518], ["Al", 0.2084, 0.0568, 0.7291], ["Y", 0.4953, 0.152, 0.6842], ["Y", 0.4404, 0.3564, 0.8792], ["Al", 0.9523, 0.98, 0.763]]}, "structure_after_r2scan": {"lattice_angstrom": [[9.567, 5.524, 0.0], [-9.567, 5.524, 0.0], [0.0, 0.0, 45.475]], "sites_fractional": [["Ga", 0.9958, 0.4967, 0.6129], ["Ga", 0.1651, 0.8322, 0.6154], ["Ga", 0.9973, 0.9995, 0.6153], ["Ga", 0.1684, 0.3353, 0.6189], ["Ga", 0.3264, 0.6628, 0.6161], ["Ga", 0.3346, 0.1665, 0.6168], ["Ga", 0.4992, 0.5034, 0.6169], ["Ga", 0.6656, 0.8364, 0.621], ["Ga", 0.4964, 0.996, 0.6173], ["Ga", 0.6657, 0.3336, 0.6173], ["Ga", 0.8351, 0.6691, 0.6155], ["Ga", 0.8336, 0.1699, 0.6183], ["N", 0.1641, 0.6662, 0.6009], ["N", 0.333, 1.0, 0.6029], ["N", 0.1675, 0.1678, 0.6033], ["N", 0.3311, 0.499, 0.6028], ["N", 0.4978, 0.8299, 0.6042], ["N", 0.4991, 0.3347, 0.6033], ["N", 0.6671, 0.6725, 0.6036], ["N", 0.8296, 0.0003, 0.604], ["N", 0.6641, 0.165, 0.6036], ["N", 0.8287, 0.4988, 0.6017], ["N", 0.001, 0.8361, 0.6017], ["N", 0.002, 0.3309, 0.6025], ["Ga", 0.1669, 0.667, 0.559], ["Ga", 0.3336, 0.0003, 0.5599], ["Ga", 0.1672, 0.1675, 0.5603], ["Ga", 0.3325, 0.4993, 0.5601], ["Ga", 0.5005, 0.8328, 0.5607], ["Ga", 0.5001, 0.3338, 0.5603], ["Ga", 0.6665, 0.6684, 0.5606], ["Ga", 0.8318, 0.9995, 0.5607], ["Ga", 0.6666, 0.1665, 0.5605], ["Ga", 0.832, 0.4997, 0.5593], ["Ga", 0.0003, 0.8337, 0.5593], ["Ga", 0.0007, 0.332, 0.5599], ["N", 0.0, 0.5, 0.5458], ["N", 0.1667, 0.8333, 0.5458], ["N", 0.0, 0.0, 0.5458], ["N", 0.1667, 0.3333, 0.5458], ["N", 0.3333, 0.6667, 0.5458], ["N", 0.3333, 0.1667, 0.5458], ["N", 0.5, 0.5, 0.5458], ["N", 0.6667, 0.8333, 0.5458], ["N", 0.5, 0.0, 0.5458], ["N", 0.6667, 0.3333, 0.5458], ["N", 0.8333, 0.6667, 0.5458], ["N", 0.8333, 0.1667, 0.5458], ["Ga", 0.0, 0.5, 0.5028], ["Ga", 0.1667, 0.8333, 0.5028], ["Ga", 0.0, 0.0, 0.5028], ["Ga", 0.1667, 0.3333, 0.5028], ["Ga", 0.3333, 0.6667, 0.5028], ["Ga", 0.3333, 0.1667, 0.5028], ["Ga", 0.5, 0.5, 0.5028], ["Ga", 0.6667, 0.8333, 0.5028], ["Ga", 0.5, 0.0, 0.5028], ["Ga", 0.6667, 0.3333, 0.5028], ["Ga", 0.8333, 0.6667, 0.5028], ["Ga", 0.8333, 0.1667, 0.5028], ["N", 0.1667, 0.6667, 0.4887], ["N", 0.3333, 1.0, 0.4887], ["N", 0.1667, 0.1667, 0.4887], ["N", 0.3333, 0.5, 0.4887], ["N", 0.5, 0.8333, 0.4887], ["N", 0.5, 0.3333, 0.4887], ["N", 0.6667, 0.6667, 0.4887], ["N", 0.8333, 1.0, 0.4887], ["N", 0.6667, 0.1667, 0.4887], ["N", 0.8333, 0.5, 0.4887], ["N", 0.0, 0.8333, 0.4887], ["N", 1.0, 0.3333, 0.4887], ["Ga", 0.1667, 0.6667, 0.4457], ["Ga", 0.3333, 1.0, 0.4457], ["Ga", 0.1667, 0.1667, 0.4457], ["Ga", 0.3333, 0.5, 0.4457], ["Ga", 0.5, 0.8333, 0.4457], ["Ga", 0.5, 0.3333, 0.4457], ["Ga", 0.6667, 0.6667, 0.4457], ["Ga", 0.8333, 1.0, 0.4457], ["Ga", 0.6667, 0.1667, 0.4457], ["Ga", 0.8333, 0.5, 0.4457], ["Ga", 0.0, 0.8333, 0.4457], ["Ga", 1.0, 0.3333, 0.4457], ["N", 0.0, 0.5, 0.4316], ["N", 0.1667, 0.8333, 0.4316], ["N", 0.0, 0.0, 0.4316], ["N", 0.1667, 0.3333, 0.4316], ["N", 0.3333, 0.6667, 0.4316], ["N", 0.3333, 0.1667, 0.4316], ["N", 0.5, 0.5, 0.4316], ["N", 0.6667, 0.8333, 0.4316], ["N", 0.5, 0.0, 0.4316], ["N", 0.6667, 0.3333, 0.4316], ["N", 0.8333, 0.6667, 0.4316], ["N", 0.8333, 0.1667, 0.4316], ["Ga", 0.0, 0.5, 0.3885], ["Ga", 0.1667, 0.8333, 0.3885], ["Ga", 0.0, 0.0, 0.3885], ["Ga", 0.1667, 0.3333, 0.3885], ["Ga", 0.3333, 0.6667, 0.3885], ["Ga", 0.3333, 0.1667, 0.3885], ["Ga", 0.5, 0.5, 0.3885], ["Ga", 0.6667, 0.8333, 0.3885], ["Ga", 0.5, 0.0, 0.3885], ["Ga", 0.6667, 0.3333, 0.3885], ["Ga", 0.8333, 0.6667, 0.3885], ["Ga", 0.8333, 0.1667, 0.3885], ["N", 0.1667, 0.6667, 0.3745], ["N", 0.3333, 1.0, 0.3745], ["N", 0.1667, 0.1667, 0.3745], ["N", 0.3333, 0.5, 0.3745], ["N", 0.5, 0.8333, 0.3745], ["N", 0.5, 0.3333, 0.3745], ["N", 0.6667, 0.6667, 0.3745], ["N", 0.8333, 1.0, 0.3745], ["N", 0.6667, 0.1667, 0.3745], ["N", 0.8333, 0.5, 0.3745], ["N", 0.0, 0.8333, 0.3745], ["N", 1.0, 0.3333, 0.3745], ["H", 0.3333, 1.0, 0.352], ["H", 0.1667, 0.1667, 0.352], ["H", 0.3333, 0.5, 0.352], ["H", 0.5, 0.8333, 0.352], ["H", 0.6667, 0.6667, 0.352], ["H", 0.6667, 0.1667, 0.352], ["H", 0.8333, 0.5, 0.352], ["H", 0.0, 0.8333, 0.352], ["H", 1.0, 0.3333, 0.352], ["Ga", 0.0015, 0.5024, 0.0008], ["Ga", 0.166, 0.8308, 0.9979], ["Ga", 0.0063, 0.0033, 0.0018], ["Ga", 0.1654, 0.335, 0.9946], ["Ga", 0.3402, 0.6666, 0.9977], ["Ga", 0.3367, 0.1689, 0.9988], ["Ga", 0.4972, 0.497, 0.0049], ["Ga", 0.6718, 0.8331, 0.9984], ["Ga", 0.4977, 0.9953, 0.0009], ["Ga", 0.6666, 0.3318, 0.0034], ["Ga", 0.8341, 0.6679, 0.0005], ["Ga", 0.835, 0.1672, 0.0028], ["N", 0.1725, 0.6688, 0.0128], ["N", 0.3304, 0.9979, 0.0128], ["N", 0.172, 0.1742, 0.0127], ["N", 0.3269, 0.4972, 0.0138], ["N", 0.5054, 0.8328, 0.0136], ["N", 0.4997, 0.3291, 0.0163], ["N", 0.6686, 0.667, 0.0147], ["N", 0.836, 0.9998, 0.0142], ["N", 0.6642, 0.1632, 0.0156], ["N", 0.8336, 0.5012, 0.0145], ["N", 0.0031, 0.8325, 0.0145], ["N", 0.0041, 0.3365, 0.0135], ["Ga", 0.1685, 0.6679, 0.0562], ["Ga", 0.3323, 0.9996, 0.0564], ["Ga", 0.1683, 0.1695, 0.0562], ["Ga", 0.3301, 0.4992, 0.0566], ["Ga", 0.5009, 0.8328, 0.0566], ["Ga", 0.4993, 0.3318, 0.0582], ["Ga", 0.6678, 0.6678, 0.0574], ["Ga", 0.833, 0.9991, 0.0571], ["Ga", 0.6658, 0.1656, 0.0579], ["Ga", 0.8336, 0.5007, 0.0575], ["Ga", 0.001, 0.8331, 0.0571], ["Ga", 0.0021, 0.3344, 0.0567], ["N", 0.0, 0.5, 0.0712], ["N", 0.1667, 0.8333, 0.0712], ["N", 0.0, 0.0, 0.0712], ["N", 0.1667, 0.3333, 0.0712], ["N", 0.3333, 0.6667, 0.0712], ["N", 0.3333, 0.1667, 0.0712], ["N", 0.5, 0.5, 0.0712], ["N", 0.6667, 0.8333, 0.0712], ["N", 0.5, 0.0, 0.0712], ["N", 0.6667, 0.3333, 0.0712], ["N", 0.8333, 0.6667, 0.0712], ["N", 0.8333, 0.1667, 0.0712], ["Ga", 0.0, 0.5, 0.1142], ["Ga", 0.1667, 0.8333, 0.1142], ["Ga", 0.0, 0.0, 0.1142], ["Ga", 0.1667, 0.3333, 0.1142], ["Ga", 0.3333, 0.6667, 0.1142], ["Ga", 0.3333, 0.1667, 0.1142], ["Ga", 0.5, 0.5, 0.1142], ["Ga", 0.6667, 0.8333, 0.1142], ["Ga", 0.5, 0.0, 0.1142], ["Ga", 0.6667, 0.3333, 0.1142], ["Ga", 0.8333, 0.6667, 0.1142], ["Ga", 0.8333, 0.1667, 0.1142], ["N", 0.1667, 0.6667, 0.1283], ["N", 0.3333, 1.0, 0.1283], ["N", 0.1667, 0.1667, 0.1283], ["N", 0.3333, 0.5, 0.1283], ["N", 0.5, 0.8333, 0.1283], ["N", 0.5, 0.3333, 0.1283], ["N", 0.6667, 0.6667, 0.1283], ["N", 0.8333, 1.0, 0.1283], ["N", 0.6667, 0.1667, 0.1283], ["N", 0.8333, 0.5, 0.1283], ["N", 0.0, 0.8333, 0.1283], ["N", 1.0, 0.3333, 0.1283], ["Ga", 0.1667, 0.6667, 0.1713], ["Ga", 0.3333, 1.0, 0.1713], ["Ga", 0.1667, 0.1667, 0.1713], ["Ga", 0.3333, 0.5, 0.1713], ["Ga", 0.5, 0.8333, 0.1713], ["Ga", 0.5, 0.3333, 0.1713], ["Ga", 0.6667, 0.6667, 0.1713], ["Ga", 0.8333, 1.0, 0.1713], ["Ga", 0.6667, 0.1667, 0.1713], ["Ga", 0.8333, 0.5, 0.1713], ["Ga", 0.0, 0.8333, 0.1713], ["Ga", 1.0, 0.3333, 0.1713], ["N", 0.0, 0.5, 0.1854], ["N", 0.1667, 0.8333, 0.1854], ["N", 0.0, 0.0, 0.1854], ["N", 0.1667, 0.3333, 0.1854], ["N", 0.3333, 0.6667, 0.1854], ["N", 0.3333, 0.1667, 0.1854], ["N", 0.5, 0.5, 0.1854], ["N", 0.6667, 0.8333, 0.1854], ["N", 0.5, 0.0, 0.1854], ["N", 0.6667, 0.3333, 0.1854], ["N", 0.8333, 0.6667, 0.1854], ["N", 0.8333, 0.1667, 0.1854], ["Ga", 0.0, 0.5, 0.2284], ["Ga", 0.1667, 0.8333, 0.2284], ["Ga", 0.0, 0.0, 0.2284], ["Ga", 0.1667, 0.3333, 0.2284], ["Ga", 0.3333, 0.6667, 0.2284], ["Ga", 0.3333, 0.1667, 0.2284], ["Ga", 0.5, 0.5, 0.2284], ["Ga", 0.6667, 0.8333, 0.2284], ["Ga", 0.5, 0.0, 0.2284], ["Ga", 0.6667, 0.3333, 0.2284], ["Ga", 0.8333, 0.6667, 0.2284], ["Ga", 0.8333, 0.1667, 0.2284], ["N", 0.1667, 0.6667, 0.2425], ["N", 0.3333, 1.0, 0.2425], ["N", 0.1667, 0.1667, 0.2425], ["N", 0.3333, 0.5, 0.2425], ["N", 0.5, 0.8333, 0.2425], ["N", 0.5, 0.3333, 0.2425], ["N", 0.6667, 0.6667, 0.2425], ["N", 0.8333, 1.0, 0.2425], ["N", 0.6667, 0.1667, 0.2425], ["N", 0.8333, 0.5, 0.2425], ["N", 0.0, 0.8333, 0.2425], ["N", 1.0, 0.3333, 0.2425], ["H", 0.3333, 1.0, 0.265], ["H", 0.1667, 0.1667, 0.265], ["H", 0.3333, 0.5, 0.265], ["H", 0.5, 0.8333, 0.265], ["H", 0.6667, 0.6667, 0.265], ["H", 0.6667, 0.1667, 0.265], ["H", 0.8333, 0.5, 0.265], ["H", 0.0, 0.8333, 0.265], ["H", 1.0, 0.3333, 0.265], ["O", 0.8449, 0.1918, 0.6582], ["Y", 0.8374, 0.5411, 0.8565], ["O", 0.1432, 0.3521, 0.7754], ["Al", 0.1359, 0.6456, 0.6682], ["O", 0.0873, 0.3926, 0.8348], ["O", 0.0564, 0.3303, 0.8943], ["Y", 0.8653, 0.3625, 0.6875], ["Al", 0.8684, 0.8535, 0.9454], ["O", 0.8885, 0.7996, 0.7722], ["Y", 0.3638, 0.5425, 0.6885], ["Y", 0.0104, 0.8294, 0.6857], ["O", 0.0154, 0.9942, 0.962], ["Al", 0.1921, 0.3272, 0.9166], ["Al", 0.0577, 0.3681, 0.7423], ["O", 0.0883, 0.6363, 0.8487], ["O", 0.1806, 0.8884, 0.7189], ["O", 0.3876, 0.2998, 0.7833], ["Al", 0.9931, 0.6641, 0.9428], ["Y", 0.1783, 0.0173, 0.9284], ["Y", 0.5351, 0.3701, 0.7445], ["O", 0.3253, 0.1554, 0.6587], ["O", 0.628, 0.4974, 0.8529], ["O", 0.6627, 0.8966, 0.7862], ["Al", 0.9573, 0.2832, 0.86], ["O", 0.4933, 0.1931, 0.8857], ["Y", 0.1534, 0.2295, 0.8152], ["O", 0.7259, 0.8957, 0.8469], ["O", 0.3396, 0.3998, 0.8403], ["O", 0.3914, 0.1605, 0.726], ["Y", 0.3548, 0.0262, 0.8539], ["O", 0.6622, 0.3349, 0.6582], ["Y", 0.5302, 0.4789, 0.8108], ["O", 0.9858, 0.5191, 0.9606], ["Al", 0.1233, 0.7086, 0.8843], ["O", 0.5518, 0.0043, 0.8671], ["O", 0.8288, 0.7048, 0.7148], ["O", 0.1146, 0.0947, 0.7053], ["O", 0.6443, 0.0561, 0.7049], ["O", 0.1909, 0.3225, 0.66], ["O", 0.1504, 0.8023, 0.6554], ["O", 0.5254, 0.1985, 0.8234], ["O", 0.3059, 0.9127, 0.8125], ["O", 0.4849, 0.4685, 0.9662], ["O", 0.6408, 0.3054, 0.9624], ["Y", 0.4405, 0.8057, 0.8001], ["Y", 0.2636, 0.5411, 0.8638], ["Al", 0.7933, 0.0173, 0.8157], ["O", 0.2331, 0.4939, 0.7295], ["Y", 0.9391, 0.3476, 0.9311], ["O", 0.5052, 0.0013, 0.9597], ["Y", 0.9446, 0.9419, 0.8641], ["O", 0.6811, 0.5404, 0.7714], ["Al", 0.6442, 0.1786, 0.8805], ["O", 0.4454, 0.9356, 0.7606], ["O", 0.7164, 0.1933, 0.9153], ["O", 0.9515, 0.2552, 0.7152], ["O", 0.8155, 0.1854, 0.9637], ["O", 0.2264, 0.6501, 0.9009], ["O", 0.4321, 0.7297, 0.8448], ["O", 0.4779, 0.9813, 0.6581], ["Al", 0.6924, 0.2675, 0.8058], ["Y", 0.3969, 0.0969, 0.7826], ["O", 0.9651, 0.6194, 0.9052], ["O", 0.6205, 0.2323, 0.7688], ["Y", 0.066, 0.8476, 0.8058], ["O", 0.7046, 0.3947, 0.7133], ["O", 0.0722, 0.7023, 0.7751], ["O", 0.9481, 0.0492, 0.7967], ["O", 0.1437, 0.0349, 0.7653], ["Al", 0.3022, 0.5102, 0.7662], ["O", 0.54, 0.7939, 0.9028], ["Y", 0.6783, 0.5432, 0.6828], ["O", 0.7039, 0.8169, 0.9585], ["Y", 0.5239, 0.6242, 0.9317], ["O", 0.1645, 0.0466, 0.8376], ["O", 0.8217, 0.4435, 0.8127], ["O", 0.6673, 0.8721, 0.6625], ["Y", 0.6762, 0.0654, 0.755], ["O", 0.1565, 0.8145, 0.9555], ["O", 0.429, 0.764, 0.7058], ["Al", 0.5726, 0.8554, 0.8663], ["O", 0.8323, 0.97, 0.7369], ["O", 0.9551, 0.4327, 0.7565], ["O", 0.8105, 0.3057, 0.8653], ["O", 0.8473, 0.6842, 0.6552], ["O", 0.994, 0.4981, 0.6528], ["Y", 0.3794, 0.8239, 0.926], ["O", 0.3553, 0.1821, 0.9576], ["Al", 0.5129, 0.3444, 0.9479], ["Y", 0.2493, 0.7472, 0.737], ["O", 0.5029, 0.5227, 0.6567], ["O", 0.2264, 0.8917, 0.8935], ["O", 0.065, 0.6151, 0.7041], ["O", 0.3438, 0.4745, 0.9031], ["O", 0.3822, 0.6813, 0.9583], ["Y", 0.8663, 0.0579, 0.6905], ["O", 0.2842, 0.638, 0.656], ["O", 0.7571, 0.1509, 0.8049], ["O", 0.0116, 0.0131, 0.6565], ["O", 0.4732, 0.6029, 0.7794], ["O", 0.9412, 0.8893, 0.9104], ["Y", 0.8833, 0.5935, 0.7494], ["O", 0.5748, 0.4527, 0.9173], ["O", 0.2184, 0.1945, 0.9031], ["O", 0.1312, 0.3329, 0.953], ["O", 0.2608, 0.6352, 0.7795], ["O", 0.9437, 0.1299, 0.8476], ["O", 0.9231, 0.7607, 0.8428], ["Al", 0.5436, 0.9007, 0.6824], ["Y", 0.0447, 0.5124, 0.8009], ["Al", 0.1749, 0.1616, 0.6696], ["O", 0.5271, 0.5374, 0.7182], ["Al", 0.6533, 0.1567, 0.9504], ["O", 0.8642, 0.6951, 0.9591], ["Y", 0.6768, 0.7263, 0.752], ["Al", 0.211, 0.052, 0.7293], ["Y", 0.506, 0.1575, 0.6851], ["Y", 0.4456, 0.3597, 0.8791], ["Al", 0.9548, 0.9757, 0.7635]]}, "definitions": "The barrier for holes is the channel's valence edge less the insulator's, and that for electrons is the insulator's conduction edge less the channel's. By our own rule, the glass's valence edge passes over one filled level for every 20 anions, which in oxides usually puts it 0.2 to 0.7 eV under the highest, and with nitrogen can put it further. Its conduction edge passes over up to as many empty levels that are spread over fewer than ten atoms.", "run_times": ["r²SCAN and HSE06 on the channel's crystal (4 atoms): 11 s on 16 vCPUs (Intel Xeon).", "melt, quench and vibrations of the glass with PET-MAD, 6 runs (105 atoms): 1,989 to 2,184 s each on 4 vCPUs (AMD EPYC).", "r²SCAN relaxation of the glass in the DFT code, 6 runs (105 atoms): 94 to 702 s each on 16 vCPUs (AMD EPYC, Intel Xeon).", "levels of the glass in the DFT code, once with HSE06 and twice with dielectric-dependent PBE0, 6 runs (105 atoms): 182 to 399 s each on 16 vCPUs (AMD EPYC, Intel Xeon).", "melt and quench of the insulator on the channel with PET-MAD, 10 runs (287 atoms): 1,051 to 1,559 s each on 16 vCPUs (AMD EPYC).", "r²SCAN relaxation of the stack in the DFT code, 10 runs (377 atoms): 304 to 1,069 s each on 16 vCPUs (AMD EPYC, Intel Xeon)."]}